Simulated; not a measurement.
{"formula": "HfTiO4", "space_group": "P1", "property": "dielectric response", "method": {"name": "r²SCAN perturbation theory, at 0 K", "program": "dft"}, "notes": ["The indices and the reflectance, at normal incidence, hold well below the gap and above the vibrations, and the polarisability is by Clausius and Mossotti's relation. A single permittivity is a mean over directions, and the single index and the reflectance follow from the mean electronic permittivity. The principal indices are listed lowest first, and the birefringence is their spread.", "Tensors have x along a and y in the plane of a and b, and a Born tensor is that of the atom at its site's listed position, with a row for each direction of the field. An element's sites are numbered in the structure's order.", "The listed frequencies are harmonic, at Γ and transverse, with each degenerate set given once. Stability away from Γ wasn't calculated.", "The static permittivity is for a cell that keeps its shape, so it leaves out any part from a piezoelectric strain.", "The values leave out spin–orbit coupling.", "The remaining notes are on the crystal's structure and ground state.", "In a wide-gap oxide of Ti, V, Nb, Ta, Mo or W, the gap in r²SCAN is typically 0 to 15% below the measured edge of absorption, by our tests."], "caution": "Some of these results are doubtful; see the notes after them.", "values": {"static_permittivity": 35.5, "electronic_permittivity": 5.36, "ionic_permittivity": 30.1, "refractive_index": 2.32, "principal_refractive_indices": [2.223, 2.351, 2.369], "birefringence": 0.146, "reflectance_below_the_gap": 0.157, "electronic_polarisability_Å3_per_formula_unit": 9.5, "static_permittivity_tensor": [[41.8, 0.4, 3.6], [0.4, 23.2, -0.5], [3.6, -0.5, 41.4]], "electronic_permittivity_tensor": [[5.61, 0.01, 0.02], [0.01, 4.94, -0.02], [0.02, -0.02, 5.54]], "born_charges_e": [{"site": "Hf1", "mean": 5.75, "tensor": [[6.22, 0.17, -0.15], [0.15, 5.27, 0.11], [-0.09, 0.12, 5.76]]}, {"site": "Hf2", "mean": 5.84, "tensor": [[5.82, -0.19, -0.05], [-0.04, 5.13, -0.12], [-0.39, -0.2, 6.57]]}, {"site": "Hf3", "mean": 5.74, "tensor": [[5.99, 0, -0.44], [0.28, 5.31, 0.17], [-0.05, 0.12, 5.94]]}, {"site": "Hf4", "mean": 5.65, "tensor": [[5.51, 0.04, 0.17], [-0.32, 5.08, 0.18], [0.33, 0.11, 6.35]]}, {"site": "Ti1", "mean": 5.68, "tensor": [[6.36, -0.01, -0.47], [-0.29, 4.98, -0.27], [-0.08, -0.12, 5.71]]}, {"site": "Ti2", "mean": 5.65, "tensor": [[5.72, 0.22, 0.36], [0.14, 5.13, -0.12], [0.19, -0.18, 6.09]]}, {"site": "Ti3", "mean": 5.47, "tensor": [[6.03, -0.11, 0.67], [-0.17, 4.92, 0.18], [-0.06, 0.11, 5.45]]}, {"site": "Ti4", "mean": 5.72, "tensor": [[6.04, -0.01, 0.06], [0.35, 5.15, -0.23], [0.3, -0.14, 5.97]]}, {"site": "O1", "mean": -2.87, "tensor": [[-2.8, -0.93, -1.11], [-0.76, -2.51, 0.32], [-1.14, 0.35, -3.3]]}, {"site": "O2", "mean": -2.83, "tensor": [[-3.22, 1.35, -1.26], [1.3, -2.66, 0.18], [-1.1, 0.01, -2.62]]}, {"site": "O3", "mean": -2.84, "tensor": [[-3.03, -1.34, -1.08], [-1.3, -2.75, -0.21], [-1.06, 0, -2.74]]}, {"site": "O4", "mean": -2.88, "tensor": [[-2.94, 1.28, -1.17], [1.23, -2.72, 0.31], [-1.13, 0.18, -2.98]]}, {"site": "O5", "mean": -2.84, "tensor": [[-3.36, -1.31, 1.5], [-1.1, -2.39, 0.3], [1.3, 0.24, -2.78]]}, {"site": "O6", "mean": -2.84, "tensor": [[-2.76, -1.01, 0.93], [-1.04, -2.66, -0.05], [0.85, -0.22, -3.09]]}, {"site": "O7", "mean": -2.82, "tensor": [[-2.91, 0.86, 1.12], [0.77, -2.45, 0.12], [1.07, 0.23, -3.12]]}, {"site": "O8", "mean": -2.82, "tensor": [[-2.82, 0.97, 1.08], [0.83, -2.43, 0.22], [1.1, 0.28, -3.21]]}, {"site": "O9", "mean": -2.82, "tensor": [[-2.87, -1.01, 1.08], [-0.9, -2.59, -0.36], [1.02, -0.39, -3.0]]}, {"site": "O10", "mean": -2.86, "tensor": [[-2.97, 0.87, 1.2], [0.78, -2.41, 0.18], [1.15, 0.23, -3.2]]}, {"site": "O11", "mean": -2.85, "tensor": [[-2.8, -0.87, 1.11], [-0.79, -2.38, -0.06], [1.13, -0.14, -3.38]]}, {"site": "O12", "mean": -2.79, "tensor": [[-3.15, 1.28, 1.25], [1.2, -2.51, -0.37], [1.11, -0.19, -2.72]]}, {"site": "O13", "mean": -2.81, "tensor": [[-3.1, -1.23, -1.29], [-1.16, -2.59, -0.3], [-1.11, -0.11, -2.76]]}, {"site": "O14", "mean": -2.88, "tensor": [[-3.12, -1.35, -1.21], [-1.27, -2.7, -0.22], [-1.12, -0.06, -2.82]]}, {"site": "O15", "mean": -2.89, "tensor": [[-3.21, 1.32, -1.39], [1.12, -2.55, 0.14], [-1.31, 0.06, -2.91]]}, {"site": "O16", "mean": -2.85, "tensor": [[-2.65, 1.01, -0.89], [1.0, -2.69, -0.11], [-0.9, -0.3, -3.2]]}], "infrared_active_frequencies_cm-1": [74, 77, 99, 104, 113, 121, 125, 135, 154, 155, 170, 181, 197, 201, 212, 218, 223, 233, 237, 243, 253, 266, 272, 278, 293, 301, 308, 319, 323, 332, 334, 342, 348, 357, 357, 375, 387, 395, 402, 416, 424, 426, 430, 438, 453, 458, 460, 470, 473, 485, 503, 506, 508, 526, 533, 535, 549, 575, 580, 599, 612, 640, 654, 709, 738, 754, 761, 778, 806], "permittivity_that_each_adds": [0.2, 0.28, 0.68, 0.27, 1.18, 0.3, 0.4, 0.29, 1.08, 2.44, 1.04, 0.76, 1.31, 0.78, 0.2, 0.51, 1.17, 1.94, 0.02, 1.35, 0.74, 1.99, 0.81, 0.05, 1.12, 0.45, 0.23, 0.53, 0.14, 0.15, 0.29, 0.1, 0.06, 0.15, 0.37, 0.06, 1.65, 0.27, 0.43, 0.55, 0.7, 0.05, 1.03, 0.18, 0.32, 0.12, 0.14, 0.09, 0.23, 0.08, 0.02, 0.08, 0.03, 0.0, 0.3, 0.22, 0.07, 0.02, 0.0, 0.01, 0.0, 0.0, 0.0, 0.04, 0.0, 0.0, 0.0, 0.01, 0.0], "other_optical_frequencies_cm-1": [], "highest_polar_longitudinal_frequency_cm-1": 810}, "measured": ["Measured on HfTiO4 (orthorhombic, Pbcn): refractive index 2.2 (film, at 550 nm, annealed, XPS Hf:Ti 0.38:0.62).", "Measured on HfTiO4 (orthorhombic, Pbcn): refractive index 2.08 (film, at 550 nm, as deposited, XPS Hf:Ti 0.48:0.52).", "Measured on HfTiO4 (alloy, Pbcn): static permittivity 33 (293 K, dielectric measurement at 1 kHz).", "Measured on HfTiO4 (Pbcn): static permittivity 33.3 (ceramic, quenched (high) form).", "Measured on HfTiO4 (phase not stated): static permittivity 34.6 (ceramic, furnace-cooled (low) form)."], "structure": {"cell": {"a": 4.753, "b": 5.609, "c": 10.083, "alpha": 90.34, "beta": 91.18, "gamma": 90.11}, "sites": [["Hf", "1a", 0, 0, 0], ["Hf", "1a", 0.004, 0.0089, 0.4955], ["Hf", "1a", 0.0099, 0.3785, 0.7545], ["Hf", "1a", 0.5113, 0.5134, 0.4921], ["Ti", "1a", 0.0044, 0.3795, 0.2435], ["Ti", "1a", 0.5012, 0.8626, 0.7501], ["Ti", "1a", 0.5002, 0.8772, 0.2459], ["Ti", "1a", 0.5044, 0.515, 1.0023], ["O", "1a", 0.2124, 0.3056, 0.4047], ["O", "1a", 0.2282, 0.075, 0.1707], ["O", "1a", 0.2414, 0.2994, 0.9241], ["O", "1a", 0.2514, 0.0775, 0.6676], ["O", "1a", 0.2629, 0.5744, 0.1598], ["O", "1a", 0.2825, 0.5877, 0.659], ["O", "1a", 0.2755, 0.7895, 0.9046], ["O", "1a", 0.297, 0.8061, 0.4044], ["O", "1a", 0.7012, 0.8023, 0.0878], ["O", "1a", 0.7207, 0.5807, 0.8464], ["O", "1a", 0.7338, 0.7962, 0.5942], ["O", "1a", 0.7528, 0.5846, 0.327], ["O", "1a", 0.7567, 0.082, 0.3271], ["O", "1a", 0.77, 0.0725, 0.8292], ["O", "1a", 0.7727, 0.3116, 0.0832], ["O", "1a", 0.7896, 0.2965, 0.5833]], "relaxed_in": "r²SCAN", "starting_structure": "a calculated one from the Materials Project"}, "ground_state": {"method": "r²SCAN", "program": "dft", "energy_above_hull_meV_per_atom": 29, "magnetic_order": "none"}, "notes_on_the_results": {"notes": ["The k-mesh may be coarse for the vibrations. It wasn't refined further, since a small error in their forces would change the static permittivity by under 4%.", "Of the 30.1 that the ions add to the mean permittivity, 2.44 comes from the vibration at 155 cm⁻¹ (kinetic energy 51% O, 36% Hf and 12% Ti). The lowest vibration that adds 0.1 or more is at 74 cm⁻¹ (81% Hf and 13% O), and adds 0.20. The polar vibrations' mean frequency, weighted by what each adds and taken over inverse squares, is 192 cm⁻¹.", "The lowest optical vibration's kinetic energy is 81% Hf and 13% O, and the highest one's 97% O."], "on_the_method": {"known_error": "In our tests against measurements, in r²SCAN, electronic permittivities over 5, in transition metals' compounds, were typically 16% too high (12 crystals), and static ones from 20 to 40 were 16% off (20, mostly measured at room temperature)."}}, "run_times": {"this_property": ["r²SCAN DFPT Γ-point phonons, permittivity and Born charges with their ground state (24 atoms, 32 k-points, further k-points of its own for the field's response): 2.0 min on 16 vCPUs (AMD EPYC)."]}}